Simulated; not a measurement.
{"formula": "Sr2MgBiSb", "space_group": "Cmc2_1", "property": "electric field gradients and quadrupole couplings", "method": {"name": "r²SCAN+rVV10", "program": "dft", "known_error": "In our tests on 74 crystals, 83 quadrupole couplings of various elements lay typically 10% from the measured ones, and within 25% four times in five, though small ones can be far off."}, "notes": ["The gradients are for atoms at rest. Vzz is the tensor's principal value of largest size. A coupling is the size of eQVzz/h, for the isotope's tabulated quadrupole moment Q (Stone, IAEA, INDC(NDS)-0833, 2021, and for Bi arXiv:2503.19488). A site's number counts its element's sites in the structure's order. The gradients are calculated with harder PAW data than usual, which can change the gradients at elements other than Bi by about a tenth.", "Spin–orbit coupling is left out, which can move the gradients at and beside Bi and Sb. In our tests it moved some heavy elements' by next to nothing, and Bi's in Bi₂Se₃ by over half.", "The remaining notes are on the crystal's structure and ground state.", "Without spin–orbit coupling, the gap in r²SCAN+rVV10 of a compound of Pb, Bi or Po can be far wider than the real one, as it is in PbTe and Bi₂Te₃.", "With spin–orbit coupling a gap in r²SCAN+rVV10 is usually too narrow, so it needn't be nearer the real one than the gap without."], "caution": "Some of these results are doubtful; see the notes after them.", "values": {"sites": {"Sr1": {"Vzz_1e21_V_per_m2": 2.57, "asymmetry": 0.34, "isotope": "87Sr", "quadrupole_coupling_size_MHz": 19.0, "highest_NQR_line_MHz": 3.13}, "Sr2": {"Vzz_1e21_V_per_m2": 3.75, "asymmetry": 0.31, "isotope": "87Sr", "quadrupole_coupling_size_MHz": 27.6, "highest_NQR_line_MHz": 4.57}, "Mg": {"Vzz_1e21_V_per_m2": -0.88, "asymmetry": 0.86, "isotope": "25Mg", "quadrupole_coupling_size_MHz": 4.26, "highest_NQR_line_MHz": 1.15}, "Bi": {"Vzz_1e21_V_per_m2": -22.6, "asymmetry": 0.95, "Vzz_axis": "along a", "isotope": "209Bi", "quadrupole_coupling_size_MHz": 230, "highest_NQR_line_MHz": 35.4}, "Sb": {"Vzz_1e21_V_per_m2": -9.21, "asymmetry": 0.09, "isotope": "121Sb", "quadrupole_coupling_size_MHz": 121, "highest_NQR_line_MHz": 36.2}}}, "structure": {"cell": {"a": 4.802, "b": 17.878, "c": 8.069}, "sites": [["Sr", "4a", 0, 0.0297, 0], ["Sr", "4a", 0, 0.2056, 0.3367], ["Mg", "4a", 0, 0.4046, 0.1571], ["Bi", "4a", 0, 0.4336, 0.7879], ["Sb", "4a", 0, 0.1708, 0.7431]], "relaxed_in": "r²SCAN+rVV10", "starting_structure": "a calculated one from the Open Quantum Materials Database"}, "ground_state": {"method": "r²SCAN+rVV10", "program": "dft", "energy_above_hull_meV_per_atom": 1, "magnetic_order": "none"}, "notes_on_the_results": {"notes": ["By Löwdin's projections, Bi's p orbital along the axis of Vzz holds 1.41 electrons, and the two across it 1.40 each on average. These counts move charge from anions to cations, so they compare only between sites with like neighbours, and to about 0.03 electron. In our tests an imbalance of under 0.2 electron followed the gradient poorly.", "Where the asymmetry is near 1, Vzz's sign and axis say little."]}, "run_times": {"this_property": ["r²SCAN+rVV10 single point with electric field gradients (10 atoms, 144 k-points, 800 eV cutoff): 2.0 min on 4 vCPUs (AMD EPYC).", "r²SCAN+rVV10 single point (10 atoms, 144 k-points): 69 s on 4 vCPUs (Intel Xeon).", "Together these used 13 vCPU-minutes."]}}